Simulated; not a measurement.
{"formula": "YTaO4", "space_group": "C2/c", "property": "point defect", "of": {"defect": "W on Ta's site"}, "method": {"name": "HSE06 supercell at one k-point, with the atoms held where r²SCAN left them after a search in PBEsol, and corrected for its size", "program": "VASP 6.6.1, with our DFT code for the band gap and the permittivities, and pydefect 0.10.1 for the correction", "known_error": "Twenty donors' levels were 0.13 eV from measured ones on average, but the eight deeper than 0.1 eV were 0.3 off and the worst 1.2."}, "notes": ["Charges from +1 to −3 were calculated, in a supercell of 60 atoms whose images lie 9.8 Å apart. There, at one mean-value k-point, away from Γ, VASP relaxed 17 defect structures with PBEsol, and then, with r²SCAN, the best at each charge that the defect held. A relaxation stops, often at its first step in the second functional, once it is predicted to gain under 4 meV more in the first or 8 meV in the second, and that gain is counted. One that runs out of steps may have up to 50 meV left. The size correction (after Kumagai and Oba) uses a static permittivity of 13 to 29 by axis.", "Each charge's spin was chosen in PBEsol, at a k-point that splits degenerate levels, so a higher one may be the true one. Only the nearest neighbours are listed, so longer bonds may be left out.", "The remaining notes are on the crystal's structure and ground state.", "In a wide-gap oxide of Ti, V, Nb, Ta, Mo or W, the gap in r²SCAN is typically 0 to 15% below the measured edge of absorption, by our tests."], "caution": "Some of these results are doubtful; see the notes after them.", "structure": {"cell": {"a": 6.99, "b": 10.966, "c": 5.06, "beta": 130.65}, "sites": [["Y", "4e", 0, 0.1314, 0.25], ["Ta", "4e", 0, 0.6018, 0.25], ["O", "8f", 0.1575, 0.2903, 0.6607], ["O", "8f", 0.2426, 0.4686, 0.2118]], "relaxed_in": "r²SCAN", "starting_structure": "a calculated one from the Materials Project"}, "values": {"host_band_gap_eV": 5.71, "stable_charges": [1, 0, -1, -3], "further_charges_may_be_stable": true, "transition_levels": [{"charges": "+1/0", "above_valence_band_eV": 3.73, "below_conduction_band_eV": 1.98}, {"charges": "0/-1", "above_valence_band_eV": 4.54, "below_conduction_band_eV": 1.18}, {"charges": "-1/-3", "above_valence_band_eV": 5.53, "below_conduction_band_eV": 0.18}]}, "ground_state": {"method": "r²SCAN", "program": "our DFT code", "energy_above_hull_meV_per_atom": 0, "magnetic_order": "none"}, "notes_on_the_results": {"notes": ["VASP then ran HSE06 on five of the defect's structures and on the perfect cell, with the atoms held. Those are the states that were stable in r²SCAN or might become so, and the hybrid hasn't tested any other charge. The valence-band top is the perfect cell's highest level, moved by r²SCAN's step from its k-point to the true top, and the gap of 5.7 eV is HSE06's by our DFT code. These values leave out spin–orbit coupling, which hardly changes the ground state's gap.", "As the Fermi level rises through the gap, the defect's charge goes from +1 to 0, then −1, then −3. (+1/0) lies 3.73 eV above the valence-band top and 1.98 eV below the conduction-band bottom. (0/−1) lies 4.54 eV above the valence-band top and 1.18 eV below the conduction-band bottom. (−1/−3) lies 5.53 eV above the valence-band top and 0.18 eV below the conduction-band bottom. It takes more than one electron at once, but there the charge −2 lies 0.06 eV higher, so near that a negative U isn't shown.", "Counting from the valence-band top, the study from r²SCAN's energies, in the same gap, has (+1/0) at 3.90 eV; (0/−1) at 4.62 eV; (−1/−3) at 5.44 eV.", "At a charge of +1, it has 4 O at 1.79 to 1.87 Å, where Ta had 4 O at 1.86 to 1.94 Å. At a charge of 0, with one unpaired electron and 86% of the atoms' spin on one W, it has 4 O at 1.86 to 1.92 Å, where Ta had 4 O at 1.86 to 1.94 Å. At a charge of −1, with two unpaired electrons and 87% of the atoms' spin on one W, it has 6 O at 1.94 to 2.33 Å, where Ta had 6 O at 1.86 to 2.34 Å. At a charge of −3, it has 5 O at 1.93 to 2.25 Å, where Ta had 5 O at 1.86 to 2.34 Å, and lies 0.4 Å off the site.", "Where W has a partly filled d or f shell, its levels are less sure, since its structures and spins are r²SCAN's, and a hybrid too can misplace such a shell. That near the conduction-band bottom, and at so high a charge, (−1/−3) may not lie in the gap at all, given the error of the correction for the cell's size.", "In the study in r²SCAN, the last electron at a charge of −3 is bound hardly more deeply, if at all, than one that traps itself in the perfect crystal, which gains 0.62 eV with its self-interaction avoided. So it may belong or pass to the host, and that charge may not be stable. In such a compound of Ta, HSE06's gap may be too wide as well as too narrow, and the levels' depths err with it.", "Another form of this crystal is 4 meV per atom lower, so this one may be unstable to a distortion that this supercell can't hold."]}, "run_times": {"this_property": ["Our DFT code, r²SCAN single point (12 atoms, 75 k-points): 8 s on 4 vCPUs (AMD EPYC).", "Our DFT code, HSE06 single point with band energies (12 atoms, 45 k-points, bands at 4 k-points): 39 s on 16 vCPUs (AMD EPYC).", "Our DFT code, r²SCAN single point with band energies (12 atoms, 147 k-points, bands at 4 k-points): 11 s on 4 vCPUs (AMD EPYC).", "Our DFT code, r²SCAN DFPT Γ-point phonons, permittivity and Born charges with their ground state (12 atoms, 75 k-points, further k-points of its own for the field's response): 18 s on 16 vCPUs (AMD EPYC).", "pydefect, finite-size charge corrections, 23 runs: 2 to 3 s each on 4 vCPUs (AMD EPYC), summing to 57 s.", "Its runs, timed or not, include those on the perfect crystal, and the semilocal search for the defect's structures."]}}